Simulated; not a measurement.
{"formula": "Y2NS", "space_group": "P6_3/mmc", "property": "band gap", "method": {"name": "HSE06, without phonons or spin–orbit coupling", "program": "dft", "known_error": "In our tests HSE06 closed several narrow gaps, of up to 0.3 eV, and an optical one of 0.75 eV. A zero can also be false where the real crystal has a lower symmetry."}, "notes": ["The calculation keeps the crystal's symmetry, so it could miss a gap that needs orbitals or charges to order, or atoms to pair."], "caution": "The crystal's structure or ground state is in some doubt; see the notes after the results.", "values": {"band_gap_eV": 0.0}, "structure": {"cell": {"a": 3.608, "c": 12.674}, "sites": [["Y", "4f", "1/3", "2/3", 0.6028], ["N", "2a", 0, 0, 0], ["S", "2c", "1/3", "2/3", 0.25]], "relaxed_in": "r²SCAN", "starting_structure": "a calculated one from the Open Quantum Materials Database"}, "ground_state": {"method": "r²SCAN", "program": "dft", "energy_above_hull_meV_per_atom": 28, "band_gap_eV": 0.0, "magnetic_order": "none"}, "notes_on_the_results": {"notes": ["The remaining notes are on the crystal's structure and ground state.", "Another structure of this formula, one from Alexandria in space group R-3m, lies 19 meV per atom below the crystal."]}, "run_times": {"this_property": ["HSE06 single point with band energies (8 atoms, 192 k-points, bands at 7 k-points): 27 s on 16 vCPUs (AMD EPYC)."]}}